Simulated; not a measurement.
{"step": "SiH3CH3* → CH3* + SiH3*", "covered_by": "CH3*, 12 in the cell, or 7.9 a nm²", "face": "TaSi₂(10-12)", "about": "Part of a network of reactions for the thermal atomic layer deposition of TaSi2 on itself. The slab was cut from the crystal at rev-vdW-DF2's lattice (a = 4.800, c = 6.586 Å), and is 7.6 Å thick, with its lowest 52% of atoms held and Si outermost. In rev-vdW-DF2 it had the lowest surface energy of 24 endings of 6 low-index faces that aren't polar, each in its smallest cell, at chemical potentials midway between those of the film's equilibria with its two neighbouring solids. In rev-vdW-DF2's tests of this slab with Cl, CO and an adatom, a finer k-mesh than the energies' moved an energy of adsorption by up to 0.009 eV (0.6%), a wider cell (where the site was the same) by 0.01 eV (0.7%), and more held layers by 0.06 eV (3.8%), where the percentages are of those energies' mean size.", "method": "Plane-wave PAW DFT in our DFT code. rev-vdW-DF2 made the structures and vibrations, from starts that learned potentials proposed, and r²SCAN+rVV10, optB88-vdW and RPBE are single points on those structures. optB88-vdW is close kin to rev-vdW-DF2, so their agreement shows little. RPBE has no dispersion, so it binds large fragments too weakly, to the slab and to each other. A star marks what is adsorbed. Energies are electronic, with no zero-point energy unless they say so. PET-MAD ran with D3 dispersion. The slab is Ta27Si60, with its lowest 45 atoms held, in a cell of 1.53 nm² by 27.5 Å, with a dipole correction. Its k-mesh is 2×2 shifted for structures and 3×3 shifted for energies, which are extrapolated from a Gaussian smearing of 0.2 eV. Each energy had a search for lower electronic states. rev-vdW-DF2's also tested for a magnet, and the other methods have spin only where it found one. In a bond or a structure the slab's atoms are marked (s) and the layer's (l), and z is from the slab's highest atom under the layer alone. Atoms count as bonded within 1.22 times the sum of their covalent radii plus 0.1 Å, and hollows of different stacking aren't told apart. Wavenumbers are with the slab held still, so by the reduced mass the stretch of a bond to one of its atoms is too low, by up to about half where that atom is much the lighter. The layer is held still too, so the stretch of a heavy atom's bond to one of its light atoms can be several times too low. The layer's copies are spectators, and whatever the equation names is added to them. Every structure has that same count, which stay whole on the slab but are arranged anew, and its energy is taken against the layer alone, as its own search arranged it, which needn't be the lowest way. What is added can squeeze the spectators into the rest of a small cell, which can cost more than on a wide face at this coverage. Only a metal atom that is added, bare or in a complex, may bond to spectators, and not if one of its ligands is their like. Any other bond to one counts as another species, and so as another step. Whether such a layer would form, or last at a process's temperature, isn't tested here. Each reactant and product is at its lowest found, in a cell of its own with the whole layer. But SiH3CH3* was sought by landing the free molecule, so a lower form may lie behind a barrier. A path may pass through such a form, and the values still count from the given one.", "the_layer_alone_in_rev-vdW-DF2": {"copies_by_their_bonds": {"C to 1 Si": 7, "C to 1 Si and 1 Ta; H to 1 Ta": 3, "C to 1 Ta": 2}, "it_rebuilds_the_face": "It moves atoms of the slab by up to about 1.1 Å."}, "search": "The learned potential PET-MAD began 18 scans and 40 guesses with the bonds half made, tried tops in 112 further arrangements of the spectators, and refined the lowest. DFT tried 2 of its lowest paths, and a lower one may exist. Moves between sites, of the spectators too, are taken to be faster than the step.", "known_errors": ["Against 15 barriers of small molecules on Ru, Rh, Ir and NiAl, derived from measurements (three are those of functionals that match molecular beams, one of them RPBE), the mean absolute error was 0.41 eV (46% of the mean size) in rev-vdW-DF2, 0.50 (55%) in r²SCAN+rVV10, 0.35 (39%) in optB88-vdW and 0.16 (18%) in RPBE. On average rev-vdW-DF2 put the 7 from the gas 0.56 eV (77%) too low, the 5 splittings on the surface 0.29 eV (31%) too low and the 3 recombinations 0.28 eV (22%) too high. In rev-vdW-DF2, 29 differences between them of over 0.2 eV (0.87 on average) were 58% off, and 86% had the right sign. So rev-vdW-DF2 missed our pass mark (0.2 eV and 25%, with differences under 50% off and 85% right in sign). RPBE met it. Trends between faces are barely tested. No measured case had a halogen, a precursor or a large ligand, or was on Mo or a silicide.", "That check is of clean faces. Among spectators only two values were checked, water's binding among O on Ru and CO's barrier to burning among O on Rh (with 0.44 of a layer, against the measured 0.5), and the mean absolute error was 0.18 eV (20% of the mean size) in rev-vdW-DF2, 0.33 (37%) in r²SCAN+rVV10, 0.18 (21%) in optB88-vdW and 0.27 (30%) in RPBE. These are too few for a pass.", "A lower arrangement may exist. A fragment that is no step's reactant has seldom had such a start.", "Of 161 random states and tops on covered faces, a search twice as long from another seed found one lower by over 0.1 eV for 29 (18%), by 1.12 eV at most, and only a higher one for 25. It found one for 1 of the 2 that had none.", "In 14 random cases with no spin in the narrower cells, VASP's r²SCAN+rVV10 gave the saddles' heights over their two ends within 0.008 eV of this program's on average (1.0% of their mean size), and 0.04 eV at worst."], "outcome": "The top is a saddle that was converged on DFT's forces, with a negative curvature along its mode. DFT relaxations from its two sides gave the structures before and after it. Those could stop at 0.05 eV/Å, so either may be a shelf and no true minimum.", "top_above_the_reactants_eV": {"covered": {"r²SCAN+rVV10": 2.37, "optB88-vdW": 2.17, "RPBE": 2.35}}, "top_above_the_free_molecule_eV": {"covered": {"r²SCAN+rVV10": 2.22, "optB88-vdW": 2.04, "RPBE": 3.26, "signs": "agree"}}, "top_above_the_products_eV": {"covered": {"r²SCAN+rVV10": 2.17, "optB88-vdW": 1.85, "RPBE": 1.72}}, "reaction_energy_eV": {"covered": {"r²SCAN+rVV10": 0.2, "optB88-vdW": 0.32, "RPBE": 0.63, "signs": "agree"}}, "entrance": "PET-MAD pressed the molecule through the layer onto the slab and lifted it off in several ways, and DFT relaxed only the highest point of the lowest one or two, with the height of its centre held and springs that keep its bonds from stretching far, which can raise it. A point whose layer then moved by over 0.8 Å is passed over, so the easiest way in may be lower. It lay 4.3 Å from the slab, and at -0.11 eV against the free molecule in rev-vdW-DF2. So no clear barrier over the gas was seen, but the potential may hide one further in. The layer moved by up to 0.4 Å in that relaxation, so a point further in may lie higher.", "rates": {"about": "By transition-state theory, at kT/h over the highest in free energy of the top and the two sides, with no tunnelling, diffusion or count of equivalent paths. Where two fragments meet, a constant is per site, and is to be multiplied by both coverages. The adsorbate's atoms vibrate harmonically on a rigid slab, with imaginary modes and those under 50 cm⁻¹ raised to that, which understates the entropy of what is loosely bound. They leave out the layer's own vibrations and the entropy of its arrangements.", "°C": [200, 300, 400], "forward": {"rev-vdW-DF2_zero_point_change_to_the_top_eV": -0.04, "rev-vdW-DF2_prefactor_over_the_top_at_300_°C_per_s": "2.7e+12", "log10_rate_constant_per_s": {"rev-vdW-DF2": [-10.2, -6.2, -3.4], "r²SCAN+rVV10": [-12.4, -8.1, -5.0], "optB88-vdW": [-10.3, -6.3, -3.5], "RPBE": [-12.2, -7.9, -4.8], "range": [2.2, 1.9, 1.6], "range_without_RPBE": [2.2, 1.9, 1.6]}}, "backward": {"rev-vdW-DF2_zero_point_change_to_the_top_eV": -0.03, "rev-vdW-DF2_prefactor_over_the_top_at_300_°C_per_s": "4.9e+12", "log10_rate_constant_per_s": {"rev-vdW-DF2": [-7.7, -4.1, -1.6], "r²SCAN+rVV10": [-10.2, -6.2, -3.3], "optB88-vdW": [-6.8, -3.3, -0.9], "RPBE": [-5.4, -2.2, 0.0], "range": [4.8, 4.0, 3.3], "range_without_RPBE": [3.4, 2.9, 2.4]}}, "from_the_gas": {"about": "Of an ideal gas that is trapped at every collision, and then either leaves or takes this step, on 15 sites a nm². It assumes a free way to where the path begins, which may be a ready hole in the layer, so the real chance may be orders of magnitude lower.", "collisions_per_site_and_s_at_10_Pa": [12000.0, 11000.0, 10000.0], "log10_chance_per_collision_if_the_way_in_is_free": {"rev-vdW-DF2": [-26.6, -22.7, -19.9], "r²SCAN+rVV10": [-28.5, -24.2, -21.2], "optB88-vdW": [-26.5, -22.6, -19.8], "RPBE": [-39.5, -33.4, -29.0], "range": [13.0, 10.8, 9.2], "range_without_RPBE": [2.0, 1.6, 1.4]}}}, "in_rev-vdW-DF2": {"apart": {"SiH3CH3*": "Si to 1 Ta; H to 1 Ta", "CH3*": "C to 1 Si", "SiH3*": "Si to 1 Si and 2 Ta; H to 1 Ta"}, "along_the_path": {"before": {"eV_against_the_top_on_the_structures_mesh": -0.94, "parting_C1–Si5_Å": 1.91, "bonded": "Si to 1 Si and 1 Ta; H to 1 Ta"}, "top": {"eV_against_the_top_on_the_structures_mesh": 0.0, "parting_C1–Si5_Å": 2.22, "bonded": "C to 1 Si; Si to 2 Si and 1 Ta; H to 1 Ta"}, "after": {"eV_against_the_top_on_the_structures_mesh": -0.35, "parting_C1–Si5_Å": 2.94, "bonded": "C to 1 Si; Si to 2 Si and 1 Ta; H to 1 Ta"}}, "at_the_top": {"bonds_to_the_slab_Å": {"C1–Si(s)": [2.21], "Si5–Si(s)": [2.44, 2.85], "Si5–Ta(s)": [2.55], "H7–Ta(s)": [1.78]}, "own_bonds_Å": {"C1–H2": 1.1, "C1–H3": 1.1, "C1–H4": 1.1, "C1–Si5": 2.22, "Si5–H6": 1.5, "Si5–H8": 1.5}, "bader_charge_e": -0.64, "bader_charges_e": {"C1": -0.65, "H2": 0.04, "H3": 0.04, "H4": 0.03, "Si5": 1.59, "H6": -0.64, "H7": -0.39, "H8": -0.66}, "work_function_eV": {"the_layer_alone": 3.86, "with_it": 3.92}, "wavenumbers_cm-1": "248i 148 165 208 253 327 355 411 489 588 616 684 743 830 961 1171 1374 1399 1865 2113 2149 2928 2985 3031", "to_the_nearest_spectators_Å": ["H3–H(l) 1.96", "H3–H(l) 2.09", "H7–C(l) 2.27"]}}, "notes": ["The clean face's top is no saddle.", "Past the top further bonds part, to give CH3* + SiH2* + H*, so the path doesn't end at the equation's products.", "In RPBE the reactant lies above the free molecule at this structure, so barriers and rates from that state mean little there."], "doubts": ["Some of these results are doubtful; see the notes after them."], "notes_on_the_results": {"doubts": ["SiH3CH3*, with the layer, moves an atom of the slab by about 1.76 Å, so it doesn't simply lie on the face as that was cut.", "In rev-vdW-DF2 1 of 5 starts of SiH3CH3* didn't stay as they were. The lowest of those became SiH2CH3* + H*, 0.12 eV above the given state, which may be short-lived.", "CH3*, with the layer, moves an atom of the slab by about 1.76 Å, so it doesn't simply lie on the face as that was cut.", "SiH3*, with the layer, moves an atom of the slab by about 1.74 Å, so it doesn't simply lie on the face as that was cut.", "The top, with the layer, moves an atom of the slab by about 1.77 Å, so it doesn't simply lie on the face as that was cut."]}, "run_times": ["a search for a fragment's layers with the learned potential PET-MAD (167 atoms): 6,184 s on 16 vCPUs (AMD EPYC).", "anneals by molecular dynamics, and relaxations with a learned potential, and not DFT (135 atoms): 141 s on one shared H100.", "relaxations with a learned potential, and not DFT (135 atoms): 2 s on one shared H100.", "rev-vdW-DF2 relaxation of a slab in our DFT code, 5 runs (135 atoms): 178 to 352 s each on 16 vCPUs (AMD EPYC, Intel Xeon).", "rev-vdW-DF2 single point on a slab in our DFT code, with a search for lower electronic states, 4 runs (135 to 143 atoms): 101 to 1,307 s each on 16 vCPUs (AMD EPYC, Intel Xeon).", "a search for a fragment's poses with the learned potential PET-MAD (95 atoms): 370 s on 16 vCPUs (AMD EPYC).", "a search for a step's saddles with the learned potential PET-MAD, 2 runs (95 to 143 atoms): 1,265 to 3,835 s each on 16 vCPUs (AMD EPYC).", "a search for a fragment's poses among spectators with the learned potential PET-MAD (143 atoms): 2,199 s on 16 vCPUs (AMD EPYC).", "rev-vdW-DF2 search for a saddle and its ends in our DFT code, with the learned potential PET-MAD choosing the steps (143 atoms): 1,838 s on 16 vCPUs (AMD EPYC).", "r²SCAN+rVV10 single point on a slab in our DFT code, with a search for lower electronic states, 2 runs (135 to 143 atoms): 581 to 793 s each on 16 vCPUs (Intel Xeon).", "optB88-vdW single point on a slab in our DFT code, with a search for lower electronic states, 2 runs (135 to 143 atoms): 155 to 169 s each on 16 vCPUs (Intel Xeon).", "RPBE single point on a slab in our DFT code, with a search for lower electronic states, 2 runs (135 to 143 atoms): 111 s each on 16 vCPUs (Intel Xeon).", "rev-vdW-DF2 force constants of an adsorbate by finite differences in our DFT code, 2 runs (143 atoms): 1,175 to 1,185 s each on 16 vCPUs (Intel Xeon)."]}